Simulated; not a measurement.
{"formula": "C17H12N2O", "space_group": "P-1", "property": "electric field gradients and quadrupole couplings", "method": {"name": "r²SCAN+rVV10", "program": "dft", "known_error": "In our tests on 74 crystals, 83 quadrupole couplings of various elements lay typically 10% from the measured ones, and within 25% four times in five, though small ones can be far off."}, "notes": ["The gradients are for atoms at rest. Vzz is the tensor's principal value of largest size. A coupling is the size of eQVzz/h, for the isotope's tabulated quadrupole moment Q (Stone, IAEA, INDC(NDS)-0833, 2021). A site's number counts its element's sites in the structure's order.", "Our tests had no ²H, and no ¹⁴N in a molecule. Where water or a CH₃, NH₃ or NH₄ group turns, a measured coupling is an average, and can be far smaller.", "The remaining notes are on the crystal's structure and ground state.", "In a crystal of molecules, the gap in r²SCAN+rVV10 was typically 35 to 45% narrower than by G₀W₀ in our tests."], "values": {"sites": {"C1": {"Vzz_1e21_V_per_m2": 3.18, "asymmetry": 0.04}, "C2": {"Vzz_1e21_V_per_m2": 3.01, "asymmetry": 0.18}, "C3": {"Vzz_1e21_V_per_m2": 3.1, "asymmetry": 0.13}, "C4": {"Vzz_1e21_V_per_m2": 2.4, "asymmetry": 0.55}, "C5": {"Vzz_1e21_V_per_m2": 2.53, "asymmetry": 0.35}, "C6": {"Vzz_1e21_V_per_m2": 3.66, "asymmetry": 0.19}, "C7": {"Vzz_1e21_V_per_m2": -3.76, "asymmetry": 0.28}, "C8": {"Vzz_1e21_V_per_m2": 4.65, "asymmetry": 0.12}, "C9": {"Vzz_1e21_V_per_m2": 1.78, "asymmetry": 0.56}, "C10": {"Vzz_1e21_V_per_m2": 4.16, "asymmetry": 0.12}, "C11": {"Vzz_1e21_V_per_m2": 2.1, "asymmetry": 0.33}, "C12": {"Vzz_1e21_V_per_m2": 3.35, "asymmetry": 0.1}, "C13": {"Vzz_1e21_V_per_m2": 1.81, "asymmetry": 0.4}, "C14": {"Vzz_1e21_V_per_m2": -3.38, "asymmetry": 0.01}, "C15": {"Vzz_1e21_V_per_m2": -3.24, "asymmetry": 0.06}, "C16": {"Vzz_1e21_V_per_m2": 3.13, "asymmetry": 0.06}, "C17": {"Vzz_1e21_V_per_m2": 2.89, "asymmetry": 0.21}, "H1": {"Vzz_1e21_V_per_m2": 2.85, "asymmetry": 0.07, "isotope": "2H", "quadrupole_coupling_size_MHz": 0.197, "highest_NQR_line_MHz": 0.151}, "H2": {"Vzz_1e21_V_per_m2": 2.89, "asymmetry": 0.07, "isotope": "2H", "quadrupole_coupling_size_MHz": 0.2, "highest_NQR_line_MHz": 0.153}, "H3": {"Vzz_1e21_V_per_m2": 2.66, "asymmetry": 0.07, "isotope": "2H", "quadrupole_coupling_size_MHz": 0.184, "highest_NQR_line_MHz": 0.141}, "H4": {"Vzz_1e21_V_per_m2": 2.93, "asymmetry": 0.06, "isotope": "2H", "quadrupole_coupling_size_MHz": 0.203, "highest_NQR_line_MHz": 0.155}, "H5": {"Vzz_1e21_V_per_m2": 2.75, "asymmetry": 0.07, "isotope": "2H", "quadrupole_coupling_size_MHz": 0.19, "highest_NQR_line_MHz": 0.146}, "H6": {"Vzz_1e21_V_per_m2": 2.78, "asymmetry": 0.07, "isotope": "2H", "quadrupole_coupling_size_MHz": 0.192, "highest_NQR_line_MHz": 0.148}, "H7": {"Vzz_1e21_V_per_m2": 2.69, "asymmetry": 0.09, "isotope": "2H", "quadrupole_coupling_size_MHz": 0.186, "highest_NQR_line_MHz": 0.143}, "H8": {"Vzz_1e21_V_per_m2": 2.82, "asymmetry": 0.09, "isotope": "2H", "quadrupole_coupling_size_MHz": 0.195, "highest_NQR_line_MHz": 0.15}, "H9": {"Vzz_1e21_V_per_m2": 2.82, "asymmetry": 0.07, "isotope": "2H", "quadrupole_coupling_size_MHz": 0.195, "highest_NQR_line_MHz": 0.15}, "H10": {"Vzz_1e21_V_per_m2": 2.66, "asymmetry": 0.06, "isotope": "2H", "quadrupole_coupling_size_MHz": 0.184, "highest_NQR_line_MHz": 0.141}, "H11": {"Vzz_1e21_V_per_m2": 2.87, "asymmetry": 0.07, "isotope": "2H", "quadrupole_coupling_size_MHz": 0.198, "highest_NQR_line_MHz": 0.152}, "H12": {"Vzz_1e21_V_per_m2": 2.86, "asymmetry": 0.06, "isotope": "2H", "quadrupole_coupling_size_MHz": 0.197, "highest_NQR_line_MHz": 0.151}, "O": {"Vzz_1e21_V_per_m2": 16.4, "asymmetry": 0.53, "isotope": "17O", "quadrupole_coupling_size_MHz": 10.1, "highest_NQR_line_MHz": 2.9}, "N1": {"Vzz_1e21_V_per_m2": -7.59, "asymmetry": 0.36, "Vzz_axis": "along c (towards a neighbouring C)", "isotope": "14N", "quadrupole_coupling_size_MHz": 3.75, "highest_NQR_line_MHz": 3.15}, "N2": {"Vzz_1e21_V_per_m2": -8.09, "asymmetry": 0.29, "Vzz_axis": "towards a neighbouring C", "isotope": "14N", "quadrupole_coupling_size_MHz": 4.0, "highest_NQR_line_MHz": 3.28}}}, "structure": {"cell": {"a": 6.569, "b": 9.601, "c": 10.144, "alpha": 101.88, "beta": 92.54, "gamma": 94.45}, "sites": [["C", "2i", -0.0177, 0.0827, 0.1799], ["C", "2i", 0.0173, 0.1876, 0.1057], ["C", "2i", 0.1442, 0.0109, 0.2171], ["C", "2i", 0.2139, 0.2217, 0.0685], ["C", "2i", 0.2308, 0.2385, 0.6143], ["C", "2i", 0.2321, 0.3029, 0.5053], ["C", "2i", 0.2427, 0.3232, 0.7451], ["C", "2i", 0.2462, 0.3291, 0.9821], ["C", "2i", 0.2461, 0.453, 0.5213], ["C", "2i", 0.2479, 0.5048, 0.3993], ["C", "2i", 0.2572, 0.4732, 0.7644], ["C", "2i", 0.259, 0.5366, 0.6537], ["C", "2i", 0.2637, 0.6406, 0.3751], ["C", "2i", 0.2643, 0.6553, 0.2387], ["C", "2i", 0.2823, 0.7696, 0.4737], ["C", "2i", 0.3408, 0.0435, 0.18], ["C", "2i", 0.3757, 0.1492, 0.106], ["H", "2i", 0.1081, 0.7585, 0.9279], ["H", "2i", 0.1703, 0.9444, 0.7917], ["H", "2i", 0.1249, 0.4016, 0.9921], ["H", "2i", 0.1163, 0.929, 0.2749], ["H", "2i", 0.2236, 0.1233, 0.6013], ["H", "2i", 0.2233, 0.237, 0.4043], ["H", "2i", 0.2353, 0.421, 0.3083], ["H", "2i", 0.267, 0.5394, 0.8652], ["H", "2i", 0.2701, 0.6522, 0.6705], ["H", "2i", 0.395, 0.391, 1.0053], ["H", "2i", 0.4661, -0.0134, 0.2087], ["H", "2i", 0.4722, 0.8262, 0.9256], ["O", "2i", 0.2392, 0.2505, 0.844], ["N", "2i", 0.2653, 0.664, 0.1264], ["N", "2i", 0.2976, 0.8773, 0.5513]], "relaxed_in": "r²SCAN+rVV10", "starting_structure": "a measured one from the Crystallography Open Database"}, "ground_state": {"method": "r²SCAN+rVV10", "program": "dft", "energy_above_hull_meV_per_atom": 268, "magnetic_order": "none"}, "notes_on_the_results": {"notes": ["By Löwdin's projections, N1's p orbital along the axis of Vzz holds 1.49 electrons, and the two across it 1.12 each on average; N2's p orbital along the axis of Vzz holds 1.49 electrons, and the two across it 1.10 each on average. These counts move charge from anions to cations, so they compare only between sites with like neighbours, and to about 0.03 electron. In our tests such counts followed large changes of a gradient, but not always those of about 10%.", "The remaining notes are on the crystal's structure and ground state.", "Its volume ends 8% smaller than in the measured structure from which it began. The calculation leaves out thermal and zero-point expansion."]}, "run_times": {"this_property": ["r²SCAN+rVV10 single point with electric field gradients (64 atoms, 72 k-points): 51 s on 16 vCPUs (Intel Xeon).", "r²SCAN+rVV10 single point (64 atoms, 72 k-points): 56 s on 16 vCPUs (Intel Xeon).", "Together these used 29 vCPU-minutes."]}}